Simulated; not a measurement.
{"series": "Reduction of Mo(VI) with 4 × fluoride, at a net charge of q, to Mo(V), with no proton", "what_changes": "the net charge q, by protons", "about": "These values are gathered from the members' own records, and the series may have further members that aren't given here. A pair of members is compared in the methods that have both. The methods disagree on it if two put it in opposite orders, each by more than any stated margin, and it's otherwise too close to tell if one is within that margin. Signs are counted likewise. A percentage is null where the mean size is within the margin. Agreement between methods doesn't show that they're right.", "quantities": [{"quantity": "standard potential against the hydrogen electrode, in V, with 12 outer waters", "methods_and_checks": ["Single points in def2-TZVPD and SMD water, with any CCSD(T) in a local approximation (DLPNO) and near its basis limit, on B3LYP-D4's structures and vibrations of the lowest forms that a learned potential proposed, at 25 °C. Any CCSD(T) has ωB97M-V's outer waters. All methods share their arrangements, which scatter by about 6 kJ/mol a solute, so small differences between members may be chance. Against 76 potentials that were measured, or follow from measured constants, ωB97M-V's values with 12 outer waters were 0.20 V off on average (34% of their mean size), with a mean error of +0.12. The other methods' average misses were: PBE0-D3(BJ) 0.19, r²SCAN-D4 0.31, CCSD(T) 0.08 (on 12). Between like-charged cases that differ only in the ion or the ligand, the 104 changes were off by 35% of their measured mean size, and 96% of the 83 of 0.2 V or more had the right sign. Within one oxidation state, the 46 changes were off by 14% of their measured mean size, and 100% of the 35 of 0.2 V or more had the right sign. The check of ωB97M-V, whose marks were 0.3 V, 50% and 85%, was passed."], "members": [{"member": "q = 0", "note": "[MoOF₄(H₂O)] + e⁻ ⇌ [MoOF₄(H₂O)]⁻.", "ωB97M-V": 1.39, "PBE0-D3(BJ)": 1.2, "r²SCAN-D4": 0.81}, {"member": "q = −2", "note": "[MoO₂F₄]²⁻ + e⁻ ⇌ [MoO₂F₄]³⁻.", "ωB97M-V": -0.41, "PBE0-D3(BJ)": -0.42, "r²SCAN-D4": -0.71}], "agreement": {"margin": 0.05, "all methods": {"on_each_member's_sign": {"agree": 2, "disagree": 0}, "on_each_pair's_order": {"agree": 1, "disagree": 0}}, "PBE0-D3(BJ) against ωB97M-V": {"on_each_member's_sign": {"agree": 2, "disagree": 0}, "on_each_pair's_order": {"agree": 1, "disagree": 0}, "mean_difference": -0.1, "mean_absolute_difference_as_percent_of_the_mean_size": 11.1, "mean_absolute_difference_in_changes_between_members_as_percent_of_their_mean_size": 10.0}, "r²SCAN-D4 against ωB97M-V": {"on_each_member's_sign": {"agree": 2, "disagree": 0}, "on_each_pair's_order": {"agree": 1, "disagree": 0}, "mean_difference": -0.44, "mean_absolute_difference_as_percent_of_the_mean_size": 48.9, "mean_absolute_difference_in_changes_between_members_as_percent_of_their_mean_size": 15.6}}}, {"quantity": "standard potential against the hydrogen electrode, in V, with no outer waters", "methods_and_checks": ["Single points in def2-TZVPD and SMD water, with any CCSD(T) in a local approximation (DLPNO) and near its basis limit, on B3LYP-D4's structures and vibrations of the lowest forms that a learned potential proposed, at 25 °C. Each species' form was chosen by ωB97M-V, allowing for outer waters, and so needn't be its lowest without them, or in another method. Against 76 potentials that were measured, or follow from measured constants, ωB97M-V's values with no outer waters were 0.47 V off on average (83% of their mean size), with a mean error of +0.43. The other methods' average misses were: PBE0-D3(BJ) 0.36, r²SCAN-D4 0.27, LC-ωPBE-D3(BJ) 0.44, CCSD(T) 0.29 (on 12). Between like-charged cases that differ only in the ion or the ligand, the 104 changes were off by 29% of their measured mean size, and 99% of the 83 of 0.2 V or more had the right sign. Within one oxidation state, the 46 changes were off by 18% of their measured mean size, and 100% of the 35 of 0.2 V or more had the right sign. The check of ωB97M-V, whose marks were 0.3 V, 50% and 85%, was missed."], "members": [{"member": "q = 0", "note": "[MoOF₄(H₂O)] + e⁻ ⇌ [MoOF₄(H₂O)]⁻.", "ωB97M-V": 1.23, "PBE0-D3(BJ)": 0.92, "r²SCAN-D4": 0.52, "LC-ωPBE-D3(BJ)": 1.12}, {"member": "q = −1", "note": "[MoOF₄(OH)]⁻ + e⁻ ⇌ [MoOF₄(OH)]²⁻.", "ωB97M-V": 0.52, "PBE0-D3(BJ)": 0.18, "r²SCAN-D4": -0.21, "LC-ωPBE-D3(BJ)": 0.43}, {"member": "q = −2", "note": "[MoO₂F₄]²⁻ + e⁻ ⇌ [MoO₂F₄]³⁻.", "ωB97M-V": -0.97, "PBE0-D3(BJ)": -1.28, "r²SCAN-D4": -1.58, "LC-ωPBE-D3(BJ)": -1.09}], "agreement": {"margin": 0.05, "all methods": {"on_each_member's_sign": {"agree": 2, "disagree": 1}, "on_each_pair's_order": {"agree": 3, "disagree": 0}}, "PBE0-D3(BJ) against ωB97M-V": {"on_each_member's_sign": {"agree": 3, "disagree": 0}, "on_each_pair's_order": {"agree": 3, "disagree": 0}, "mean_difference": -0.32, "mean_absolute_difference_as_percent_of_the_mean_size": 35.3, "mean_absolute_difference_in_changes_between_members_as_percent_of_their_mean_size": 1.4}, "r²SCAN-D4 against ωB97M-V": {"on_each_member's_sign": {"agree": 2, "disagree": 1}, "on_each_pair's_order": {"agree": 3, "disagree": 0}, "mean_difference": -0.683, "mean_absolute_difference_as_percent_of_the_mean_size": 75.4, "mean_absolute_difference_in_changes_between_members_as_percent_of_their_mean_size": 5.5}, "LC-ωPBE-D3(BJ) against ωB97M-V": {"on_each_member's_sign": {"agree": 3, "disagree": 0}, "on_each_pair's_order": {"agree": 3, "disagree": 0}, "mean_difference": -0.107, "mean_absolute_difference_as_percent_of_the_mean_size": 11.8, "mean_absolute_difference_in_changes_between_members_as_percent_of_their_mean_size": 1.4}}}]}